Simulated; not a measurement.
{"formula": "Rh2FeSi", "space_group": "Cmcm", "property": "relaxed structure and formation energy", "method": {"name": "r²SCAN", "program": "dft", "known_error": "On magnetic metals in our tests, it missed measured formation enthalpies by 0.08 eV per atom and volumes by 2% on average. Its competing phases and elements may have used any of our builds. Put on one zero, their energies agreed within 0.13 meV per atom in nine of ten, but about one magnetic run in fifty ended in another state."}, "notes": ["A learned potential took the relaxation's first steps, and DFT finished it. No distortion of lower symmetry was looked for, except any that an order of spins or orbitals brings, so the crystal may be unstable against one.", "The hull is built from a list of measured and predicted phases of these elements, in the same method. Most of those were relaxed by a learned potential and then loosely by DFT, which in a few left the potential's cell as it was.", "In our tests the cohesive energies of 22 transition metals missed by 0.4 eV per atom on average, and a compound carries its elements' errors in proportion.", "The states at the Fermi level are averaged over about 0.1 eV.", "The formation energy is relative to fcc Rh, ferromagnetic bcc Fe and diamond Si.", "r²SCAN puts the magnetic metals Cr, Fe and Co too low in energy beside many of their compounds, so one that has been made can seem unstable, most of all where that element is among its competing phases. In our tests, the formation energies of CoSb, Co₂P, Zr₂Co, HfCo₂, FeGe, FeSi and Cr₃Si lay about 0.1 to 0.2 eV per atom above measured ones, but those of Pt's alloys with Cr or Fe (CrPt₃, FePt, FePt₃ and Fe₃Pt) lay about as far below.", "r²SCAN can give a metal moments that are too large, or that the real one lacks, and can choose the wrong order."], "caution": "Some of these results are doubtful; see the notes after them.", "structure": {"cell": {"a": 2.852, "b": 10.611, "c": 6.994}, "sites": [["Rh", "8f", 0, 0.13, 0.0372], ["Fe", "4c", 0, 0.474, 0.25], ["Si", "4c", 0, 0.7494, 0.25]], "relaxed_in": "r²SCAN", "before_relaxation": {"source": "a calculated one from the Alexandria database", "space_group": "Cmcm", "cell": {"a": 2.845, "b": 10.6, "c": 7.094}, "sites": [["Rh", "8f", 0, 0.1297, 0.04], ["Fe", "4c", 0, 0.4703, 0.25], ["Si", "4c", 0, 0.7533, 0.25]]}}, "values": {"formation_energy_eV_per_atom": -0.534, "energy_above_hull_meV_per_atom": 76, "cohesive_energy_eV_per_atom": 5.59, "band_gap_eV": 0.0, "states_at_fermi_level_per_eV_per_atom": 0.45, "unenhanced_sommerfeld_coefficient_mJ_per_K2_per_mol_of_atoms": 1.06, "density_g_per_cm3": 9.09, "volume_Å3_per_atom": 13.23, "magnetic_order": "ferromagnetic", "kind_of_order_is_decided_in_this_method": false, "net_moment_μB_per_formula_unit": 4.03, "dimensions_of_bonding": 3, "is_polar": false, "nearest_neighbours_Å": {"Rh–Si": 2.38, "Rh–Fe": 2.64}, "neighbours": {"Rh": "3 Si (1 at 2.38 and 2 at 2.42 Å), 4 Fe (2 at 2.64 and 2 at 2.70 Å) and 6 Rh at 2.81 to 2.98 Å", "Fe": "8 Rh (4 at 2.64 and 4 at 2.70 Å), 3 Si (2 at 2.78 and 1 at 2.92 Å) and 2 Fe at 2.85 Å", "Si": "6 Rh (2 at 2.38 and 4 at 2.42 Å), 3 Fe (2 at 2.78 and 1 at 2.92 Å) and 2 Si at 2.85 Å"}, "lowest_mixture_of_other_formulas": [{"formula": "Rh3Si2", "space_group": "P-3m1", "share_of_atoms": 0.625, "formation_energy_eV_per_atom": -0.858, "structure_is_from": "the Materials Project"}, {"formula": "Fe5Rh3", "space_group": "Cmmm", "share_of_atoms": 0.25, "formation_energy_eV_per_atom": -0.212, "structure_is_from": "Alexandria"}, {"formula": "Fe3Rh", "space_group": "P4/mmm", "share_of_atoms": 0.125, "formation_energy_eV_per_atom": -0.165, "structure_is_from": "Alexandria"}], "energy_above_that_mixture_meV_per_atom": 76}, "notes_on_the_results": {"notes": ["Another structure of this formula, one built by analogy with a form of Rh₂FeSn, in space group I4/mmm, lies 26 meV per atom below the crystal. That structure has a formation energy of −0.559 eV per atom and 12.9 Å³ per atom, and is listed with 4 atoms in its primitive cell. On its own mesh of k-points, that structure's gap is zero in r²SCAN.", "The magnetic order is undecided, since the lowest states are too close to rank with confidence."]}, "run_times": {"relaxation_and_ground_state": ["The learned potential PET-OMat, first guess at the structure, which DFT may not use (8 atoms): 12 s on 4 vCPUs (AMD EPYC).", "r²SCAN single point, 6 runs (8 atoms): from 13 s (288 k-points, light settings) to 32 s (288 k-points, spin-polarised, light settings) on 4 vCPUs (Intel Xeon), summing to 2.1 min.", "r²SCAN single point, 11 runs (spin-polarised): from 8 s (16 atoms, 144 k-points, light settings) to 34 s (32 atoms, 72 k-points, light settings) on 16 vCPUs (Intel Xeon), summing to 4.4 min.", "r²SCAN relaxation, 6 runs (spin-polarised): from 22 s (8 atoms, 432 k-points, 5 steps) to 68 s (32 atoms, 96 k-points, 5 steps) on 16 vCPUs (Intel Xeon), summing to 4.0 min.", "r²SCAN single point with band energies (8 atoms, 864 k-points, bands at 355 k-points, spin-polarised): 43 s on 16 vCPUs (Intel Xeon).", "Together these used 2.6 vCPU-hours."]}}